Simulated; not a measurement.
{"series": "Ions by the loss of F from IrOₙF, in the gas", "what_changes": "the number of O ligands, n", "about": "These values are gathered from the members' own records, and the series may have further members that aren't given here. A pair of members is compared in the methods that have both. The methods disagree on it if two put it in opposite orders, each by more than any stated margin, and it's otherwise too close to tell if one is within that margin. Signs are counted likewise. A percentage is null where the mean size is within the margin. Agreement between methods doesn't show that they're right.", "quantities": [{"quantity": "the threshold at 0 K of dissociative attachment, with the electron on what is lost, in eV", "methods_and_checks": ["A threshold is the least energy that an electron has to bring for the parts at rest, with no barrier or resonance calculated, and a negative one means that the step gives out energy. Single points in PySCF, in a triple-zeta basis with diffuse functions (quadruple zeta for CCSD(T)), on ωB97X-D3(BJ) structures, with a shared spin–orbit shift and, unless the value is vertical, zero-point energy. A member may never have been made. Each ion has the lowest form that any start reached. Other isomers weren't searched for, and may lie lower. Thresholds of attachment aren't checked against measurements."], "members": [{"member": "e⁻ + IrF → Ir + F⁻", "note": "The spin–orbit shift, which is only rough for a transition metal's ions, is 0.18 eV for this value.", "ωB97M-V": 0.84, "PBE0-D3(BJ)": 0.72, "r²SCAN-D4": 1.03, "B2GP-PLYP-D3(BJ)": 0.64, "CCSD(T)": 0.68}, {"member": "e⁻ + IrOF → IrO + F⁻", "note": "The methods disagree on the spin of IrO: the doublet is lower in r²SCAN-D4, by up to 0.04 eV. The relaxed IrO is taken as the quartet in every method. ωB97M-V is 0.38 eV from CCSD(T) for this value, so the main value is unsure.", "ωB97M-V": 1.8, "PBE0-D3(BJ)": 1.78, "r²SCAN-D4": 2.14, "B2GP-PLYP-D3(BJ)": 2.0, "CCSD(T)": 2.18}, {"member": "e⁻ + IrO2F → IrO2 + F⁻", "ωB97M-V": 0.61, "PBE0-D3(BJ)": 0.79, "r²SCAN-D4": 1.14, "B2GP-PLYP-D3(BJ)": 0.78, "CCSD(T)": 0.73}], "agreement": {"margin": 0.05, "all methods": {"on_each_member's_sign": {"agree": 3, "disagree": 0}, "on_each_pair's_order": {"agree": 2, "disagree": 1}}, "PBE0-D3(BJ) against ωB97M-V": {"on_each_member's_sign": {"agree": 3, "disagree": 0}, "on_each_pair's_order": {"agree": 2, "disagree": 1}, "mean_difference": 0.0133, "mean_absolute_difference_as_percent_of_the_mean_size": 9.8, "mean_absolute_difference_in_changes_between_members_as_percent_of_their_mean_size": 25.2}, "r²SCAN-D4 against ωB97M-V": {"on_each_member's_sign": {"agree": 3, "disagree": 0}, "on_each_pair's_order": {"agree": 2, "disagree": 1}, "mean_difference": 0.353, "mean_absolute_difference_as_percent_of_the_mean_size": 32.6, "mean_absolute_difference_in_changes_between_members_as_percent_of_their_mean_size": 28.6}, "B2GP-PLYP-D3(BJ) against ωB97M-V": {"on_each_member's_sign": {"agree": 3, "disagree": 0}, "on_each_pair's_order": {"agree": 2, "disagree": 1}, "mean_difference": 0.0567, "mean_absolute_difference_as_percent_of_the_mean_size": 17.5, "mean_absolute_difference_in_changes_between_members_as_percent_of_their_mean_size": 33.6}, "CCSD(T) against ωB97M-V": {"on_each_member's_sign": {"agree": 3, "disagree": 0}, "on_each_pair's_order": {"agree": 2, "disagree": 0, "too_close_to_tell": 1}, "mean_difference": 0.113, "mean_absolute_difference_as_percent_of_the_mean_size": 20.3, "mean_absolute_difference_in_changes_between_members_as_percent_of_their_mean_size": 45.4}}}, {"quantity": "the threshold at 0 K of dissociative ionisation, in eV", "methods_and_checks": ["A threshold is the least energy that an electron has to bring for the parts at rest, with no barrier or resonance calculated, and a negative one means that the step gives out energy. Single points in PySCF, in a triple-zeta basis with diffuse functions (quadruple zeta for CCSD(T)), on ωB97X-D3(BJ) structures, with a shared spin–orbit shift and, unless the value is vertical, zero-point energy. A member may never have been made. Each ion has the lowest form that any start reached. Other isomers weren't searched for, and may lie lower. The check that follows covers only the members that are marked as within it. On 16 measured thresholds of dissociative ionisation (of halomethanes, three hydrides and three carbonyls), ωB97M-V is off by a mean of 0.25 eV (2.1%), which passes the limit of 3% that was set beforehand, as do its trends."], "members": [{"member": "e⁻ + IrF → Ir⁺ + F + 2 e⁻", "note": "The methods disagree on the spin of Ir⁺: the triplet is lower in ωB97M-V, by up to 0.13 eV. The relaxed Ir⁺ is taken as the quintet in every method. The spin–orbit shift, which is only rough for a transition metal's ions, is 0.23 eV for this value.", "ωB97M-V": 13.04, "PBE0-D3(BJ)": 12.8, "r²SCAN-D4": 13.16, "B2GP-PLYP-D3(BJ)": 12.8, "CCSD(T)": 12.69}, {"member": "e⁻ + IrOF → IrO⁺ + F + 2 e⁻", "note": "CCSD(T) is unsure, since its triples move it by 0.70 eV for this value.", "ωB97M-V": 14.49, "PBE0-D3(BJ)": 14.28, "r²SCAN-D4": 14.58, "B2GP-PLYP-D3(BJ)": 14.81, "CCSD(T)": 14.78}, {"member": "e⁻ + IrO2F → IrO2⁺ + F + 2 e⁻", "ωB97M-V": 14.58, "PBE0-D3(BJ)": 14.57, "r²SCAN-D4": 14.82, "B2GP-PLYP-D3(BJ)": 14.34, "CCSD(T)": 14.41}], "agreement": {"margin": 0.05, "all methods": {"on_each_member's_sign": {"agree": 3, "disagree": 0}, "on_each_pair's_order": {"agree": 2, "disagree": 1}}, "PBE0-D3(BJ) against ωB97M-V": {"on_each_member's_sign": {"agree": 3, "disagree": 0}, "on_each_pair's_order": {"agree": 3, "disagree": 0}, "mean_difference": -0.153, "mean_absolute_difference_as_percent_of_the_mean_size": 1.1, "mean_absolute_difference_in_changes_between_members_as_percent_of_their_mean_size": 14.9}, "r²SCAN-D4 against ωB97M-V": {"on_each_member's_sign": {"agree": 3, "disagree": 0}, "on_each_pair's_order": {"agree": 3, "disagree": 0}, "mean_difference": 0.15, "mean_absolute_difference_as_percent_of_the_mean_size": 1.1, "mean_absolute_difference_in_changes_between_members_as_percent_of_their_mean_size": 9.7}, "B2GP-PLYP-D3(BJ) against ωB97M-V": {"on_each_member's_sign": {"agree": 3, "disagree": 0}, "on_each_pair's_order": {"agree": 2, "disagree": 1}, "mean_difference": -0.0533, "mean_absolute_difference_as_percent_of_the_mean_size": 1.9, "mean_absolute_difference_in_changes_between_members_as_percent_of_their_mean_size": 36.4}, "CCSD(T) against ωB97M-V": {"on_each_member's_sign": {"agree": 3, "disagree": 0}, "on_each_pair's_order": {"agree": 2, "disagree": 1}, "mean_difference": -0.0767, "mean_absolute_difference_as_percent_of_the_mean_size": 1.9, "mean_absolute_difference_in_changes_between_members_as_percent_of_their_mean_size": 41.6}}}, {"quantity": "the threshold at 0 K of dissociative attachment, with the electron on what remains, in eV", "methods_and_checks": ["A threshold is the least energy that an electron has to bring for the parts at rest, with no barrier or resonance calculated, and a negative one means that the step gives out energy. Single points in PySCF, in a triple-zeta basis with diffuse functions (quadruple zeta for CCSD(T)), on ωB97X-D3(BJ) structures, with a shared spin–orbit shift and, unless the value is vertical, zero-point energy. A member may never have been made. Each ion has the lowest form that any start reached. Other isomers weren't searched for, and may lie lower. Thresholds of attachment aren't checked against measurements."], "members": [{"member": "e⁻ + IrF → Ir⁻ + F", "note": "ωB97M-V is 0.41 eV from CCSD(T) for this value, so the main value is unsure. The spin–orbit shift, which is only rough for a transition metal's ions, is 0.40 eV for this value.", "ωB97M-V": 2.78, "PBE0-D3(BJ)": 2.53, "r²SCAN-D4": 2.73, "B2GP-PLYP-D3(BJ)": 2.49, "CCSD(T)": 2.37}, {"member": "e⁻ + IrOF → IrO⁻ + F", "ωB97M-V": 3.24, "PBE0-D3(BJ)": 3.03, "r²SCAN-D4": 3.21, "B2GP-PLYP-D3(BJ)": 3.33, "CCSD(T)": 3.33}, {"member": "e⁻ + IrO2F → IrO2⁻ + F", "ωB97M-V": 0.44, "PBE0-D3(BJ)": 0.55, "r²SCAN-D4": 0.92, "B2GP-PLYP-D3(BJ)": 0.69, "CCSD(T)": 0.48}], "agreement": {"margin": 0.05, "all methods": {"on_each_member's_sign": {"agree": 3, "disagree": 0}, "on_each_pair's_order": {"agree": 3, "disagree": 0}}, "PBE0-D3(BJ) against ωB97M-V": {"on_each_member's_sign": {"agree": 3, "disagree": 0}, "on_each_pair's_order": {"agree": 3, "disagree": 0}, "mean_difference": -0.117, "mean_absolute_difference_as_percent_of_the_mean_size": 8.8, "mean_absolute_difference_in_changes_between_members_as_percent_of_their_mean_size": 12.9}, "r²SCAN-D4 against ωB97M-V": {"on_each_member's_sign": {"agree": 3, "disagree": 0}, "on_each_pair's_order": {"agree": 3, "disagree": 0}, "mean_difference": 0.133, "mean_absolute_difference_as_percent_of_the_mean_size": 8.7, "mean_absolute_difference_in_changes_between_members_as_percent_of_their_mean_size": 18.9}, "B2GP-PLYP-D3(BJ) against ωB97M-V": {"on_each_member's_sign": {"agree": 3, "disagree": 0}, "on_each_pair's_order": {"agree": 3, "disagree": 0}, "mean_difference": 0.0167, "mean_absolute_difference_as_percent_of_the_mean_size": 9.8, "mean_absolute_difference_in_changes_between_members_as_percent_of_their_mean_size": 19.3}, "CCSD(T) against ωB97M-V": {"on_each_member's_sign": {"agree": 3, "disagree": 0}, "on_each_pair's_order": {"agree": 3, "disagree": 0}, "mean_difference": -0.0933, "mean_absolute_difference_as_percent_of_the_mean_size": 8.4, "mean_absolute_difference_in_changes_between_members_as_percent_of_their_mean_size": 17.9}}}]}